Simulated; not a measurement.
{"formula": "Ca3AuAl3Si2", "space_group": "P-62m", "property": "relaxed structure and formation energy", "method": {"name": "r²SCAN", "program": "our DFT code", "known_error": "On alloys and other crystals with few anions or none in our tests, it missed measured formation enthalpies by 0.05 eV per atom and volumes by 1.5% on average. Its competing phases and elements may have used any of our builds. Put on one zero, their energies agreed within 0.13 meV per atom in nine of ten, but about one magnetic run in fifty ended in another state."}, "notes": ["A learned potential took the relaxation's first steps, and DFT finished it. No distortion of lower symmetry was looked for, except any that an order of spins or orbitals brings, so the crystal may be unstable against one.", "The values with spin–orbit coupling rest on a further run, with no atom moved. All the others leave it out. In our tests on six compounds, our DFT code and VASP differed by 0.01 eV per atom on average in the coupling's effect on the formation energy.", "The hull is built from a list of measured and predicted phases of these elements, in the same method. Most of those were relaxed by a learned potential and then loosely by DFT, which in a few left the potential's cell as it was.", "In our tests the cohesive energies of 22 transition metals missed by 0.4 eV per atom on average, and a compound carries its elements' errors in proportion.", "The states at the Fermi level are averaged over about 0.1 eV.", "The formation energy is relative to fcc Ca, fcc Au, fcc Al and diamond Si.", "Our list of phases has no other structure of this formula, so none was compared."], "structure": {"cell": {"a": 6.934, "c": 4.382}, "sites": [["Ca", "3f", 0.4274, 0, 0], ["Au", "1a", 0, 0, 0], ["Al", "3g", 0.7585, 0, 0.5], ["Si", "2d", "1/3", "2/3", 0.5]], "relaxed_in": "r²SCAN", "before_relaxation": {"source": "a calculated one from the Alexandria database", "space_group": "P-62m", "cell": {"a": 6.953, "c": 4.401}, "sites": [["Ca", "3f", 0.4282, 0, 0], ["Au", "1a", 0, 0, 0], ["Al", "3g", 0.7567, 0, 0.5], ["Si", "2d", "1/3", "2/3", 0.5]]}}, "values": {"formation_energy_eV_per_atom": -0.604, "energy_above_hull_meV_per_atom": 0, "cohesive_energy_eV_per_atom": 3.91, "band_gap_eV": 0.0, "states_at_fermi_level_per_eV_per_atom": 0.13, "unenhanced_sommerfeld_coefficient_mJ_per_K2_per_mol_of_atoms": 0.3, "density_g_per_cm3": 4.13, "volume_Å3_per_atom": 20.27, "magnetic_order": "none", "formation_energy_with_spin_orbit_eV_per_atom": -0.614, "band_gap_with_spin_orbit_eV": 0.0, "states_at_fermi_level_with_spin_orbit_per_eV_per_atom": 0.12, "dimensions_of_bonding": 3, "is_polar": false, "nearest_neighbours_Å": {"Al–Si": 2.69, "Au–Al": 2.76, "Ca–Au": 2.96}, "neighbours": {"Ca": "1 Au at 2.96 Å, 4 Si at 3.01 Å, 6 Al (2 at 3.17 and 4 at 3.38 Å) and 4 Ca at 3.58 Å", "Au": "6 Al at 2.76 Å and 3 Ca at 2.96 Å", "Al": "2 Si at 2.69 Å, 2 Au at 2.76 Å, 2 Al at 2.90 Å and 6 Ca (2 at 3.17 and 4 at 3.38 Å)", "Si": "3 Al at 2.69 Å and 6 Ca at 3.01 Å"}, "lowest_mixture_of_other_formulas": [{"formula": "CaAuAl3", "space_group": "I4mm", "share_of_atoms": 0.556, "formation_energy_eV_per_atom": -0.54, "structure_is_from": "the Materials Project"}, {"formula": "CaSi", "space_group": "Cmcm", "share_of_atoms": 0.444, "formation_energy_eV_per_atom": -0.609, "structure_is_from": "the Materials Project"}], "energy_above_that_mixture_meV_per_atom": -33}, "notes_on_the_results": {"notes": ["The relaxed crystal is itself among the listed phases, one from Alexandria.", "No moments survive from a start with parallel spins.", "It has no gap, as the valence and conduction bands overlap, by at least 0.33 eV.", "With spin–orbit coupling it has no gap, as the valence and conduction bands overlap by at least 0.40 eV. Without it there is none, as they overlap by at least 0.33 eV. The two overlaps come from different k-points, so a change in them needn't all be the coupling's."]}, "run_times": {"relaxation_and_ground_state": ["The learned potential PET-MAD, first guess at the structure, which DFT may not use (9 atoms): 14 s on 4 vCPUs (AMD EPYC).", "Our DFT code, r²SCAN single point, 4 runs (9 atoms): from 9 s (200 k-points, light settings) to 13 s (200 k-points, spin-polarised, light settings) on 4 vCPUs (AMD EPYC), summing to 47 s.", "Our DFT code, r²SCAN relaxation (9 atoms, 243 k-points, 5 steps): 16 s on 4 vCPUs (AMD EPYC).", "Our DFT code, r²SCAN single point with band energies, 2 runs (9 atoms, 324 k-points): 8 s (bands at 130 k-points) and 11 s (bands at 346 k-points) on 16 vCPUs (AMD EPYC).", "Our DFT code, r²SCAN single point with band energies (9 atoms, 324 k-points, bands at 15 k-points): 14 s on 4 vCPUs (AMD EPYC).", "Our DFT code, r²SCAN single point with density of states (9 atoms, 175 k-points, 1,400-point k-mesh for the density of states): 19 s on 4 vCPUs (AMD EPYC).", "Our DFT code, r²SCAN+SOC single point with density of states (9 atoms, 175 k-points, 1,400-point k-mesh for the density of states): 21 s on 16 vCPUs (AMD EPYC).", "Our DFT code, r²SCAN+SOC single point with band energies (9 atoms, 175 k-points, bands at 10 k-points): 9 s on 16 vCPUs (AMD EPYC).", "Together these used 20 vCPU-minutes."]}}